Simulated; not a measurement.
{"formula": "ThCl4", "space_group": "I4_1/amd", "property": "doping limits", "method": {"name": "r²SCAN+rVV10 supercells of the charged native defects, at one k-point, corrected for their size, and set against HSE06's band edges", "program": "VASP 6.6.1, with our DFT code for the band edges and the permittivity, and pydefect 0.10.1 for the correction", "known_error": "Where two crystals' limits differed by 0.75 eV or more, the one with the lower value had reached the higher measured carrier density in 26 of 26 p-type pairs, mostly against three oxides, and 36 of 47 n-type ones, and in wide gaps the limits can be too hopeful by 0.7 eV or more."}, "notes": ["The limits are from vacancies of Th and Cl; interstitial Th and Cl; the antisites Cl on Th and Th on Cl. Net charges are in brackets, with any spin. With its electrons paired, each is taken at its usual charges, or, if it has none, at growing charges of both signs, up to one that is too great for it, and beyond 4 only as far as its ions' full charges lead. Unpaired electrons are tried where one of those states has a level for them. A listed state needn't be the defect's stable one anywhere in the gap, and at a high charge may include carriers that the host traps beside it. The supercell has 50 atoms, and its images lie 11.3 Å apart. There, at one mean-value k-point, away from Γ, VASP relaxed 43 defect structures with PBEsol, and then, with r²SCAN+rVV10, each defect's best at each charge that it held. A relaxation stops, often at its first step in the second functional, once it is predicted to gain under 4 meV more in the first or 8 meV in the second, and that gain is counted. One that runs out of steps may have up to 50 meV left. The size correction (after Kumagai and Oba) uses a static permittivity of 6.5 to 11.2 by axis.", "A limit is the Fermi level at which the first of these native defects costs nothing, and says nothing of whether a dopant dissolves or is shallow. The growth may be as rich in Cl as the element is at 0 K, and isn't limited by the hot gas.", "The remaining notes are on the crystal's structure and ground state.", "A real form can lie above another if it is made at high pressure or temperature. DFT can also misrank two forms, as r²SCAN puts rutile above anatase, and hcp Co above bcc.", "The gap of a halide in r²SCAN+rVV10 is typically 25 to 35% too narrow, by our tests.", "With spin–orbit coupling a gap in r²SCAN+rVV10 is usually too narrow, so it needn't be nearer the real one than the gap without."], "caution": "Some of these results are doubtful; see the notes after them.", "structure": {"origin_choice": 2, "cell": {"a": 8.508, "c": 7.46}, "sites": [["Th", "4a", 0, 0.75, 0.125], ["Cl", "16h", 0, 0.0629, 0.2024]], "relaxed_in": "r²SCAN+rVV10", "starting_structure": "a measured one from the Crystallography Open Database"}, "values": {"host_band_gap_eV": 5.32, "p_type_limit_above_valence_band_eV": null, "n_type_limit_below_conduction_band_eV": 0.31, "growth_for_these_limits": "the best for each doping", "are_only_lower_bounds": true}, "ground_state": {"method": "r²SCAN+rVV10", "program": "our DFT code", "energy_above_hull_meV_per_atom": 14, "magnetic_order": "none"}, "notes_on_the_results": {"notes": ["Aligned by the mean electrostatic potential, HSE06's valence-band top lies 0.52 eV below r²SCAN+rVV10's, and its conduction-band bottom 0.57 eV above r²SCAN+rVV10's, whose gap is 4.22 eV with the supercell's settings. These values leave out spin–orbit coupling, which narrows the ground state's gap by 0.13 eV. HSE06 can make a gap this wide too narrow, and both limits too hopeful. In our tests the limits were up to 0.7 eV too hopeful in main-group oxides and nitrides, and the gaps fell shortest in salts, while those of titanates and a tantalate were about right. The chemical potentials are bounded by the crystal's competing phases, calculated in our DFT code with r²SCAN+rVV10 at 0 K. Any lower form of its own formula is ignored.", "p-type limit: not settled, since the whole cell rearranged around one form of interstitial Th (4+), Cl on Th (3+) and Cl on Th (2+), which might pin first. The structures that did settle put it at 0.13 eV or more, counted from the valence-band top into the gap. With the Fermi level at that value, the Cl vacancy (+) and interstitial Cl (+) cost nothing. This is with chemical potentials, counted from the elements at 0 K, of −12.25 eV for Th and −0.16 eV for Cl.", "In that growth, with the Fermi level at the valence-band top, the formation energies, in the order in which the donors would pin it, are −0.13 eV for the Cl vacancy (+), −0.13 eV for interstitial Cl (+), 0.08 eV for interstitial Th (4+), 2.47 eV for interstitial Th (3+, spin 1/2) and 1.64 eV for Cl on Th (+). For a lower form of Cl on Th (+), Th on Cl (+), Th on Cl (3+), Th on Cl (5+) and Th on Cl (2+) there is only a rough estimate from PBEsol, by which each would pin the Fermi level later. Around the Cl vacancy (+), one Cl atom nearby moves 1.0 Å, to lie between two empty sites, and then has 2 Th at 2.74 to 2.77 Å.", "n-type limit: 0.31 eV, counted from the conduction-band bottom into the gap. With the Fermi level there, interstitial Cl (−) costs nothing. This is in the growth that favours n-type doping most, with chemical potentials, counted from the elements at 0 K, of 0.00 eV for Th and −3.22 eV for Cl, in equilibrium with elemental Th.", "In that growth, with the Fermi level at the conduction-band bottom, the formation energies, in the order in which the acceptors would pin it, are −0.31 eV for interstitial Cl (−), 0.30 eV for the Th vacancy (4−), 1.76 eV for Th on Cl (2−, spin 1/2), 2.67 eV for Th on Cl (3−), 3.82 eV for the Th vacancy (3−, spin 1/2), 1.64 eV for Th on Cl (−, spin 1), 9.85 eV for Cl on Th (2−, spin 1/2) and 13.51 eV for Cl on Th (−). Where a defect costs more at a greater charge, by these energies it never takes that charge with the Fermi level in the gap. For Cl on Th (3−), Cl on Th (5−) and a lower form of Th on Cl (3−) there is only a rough estimate from PBEsol, by which each would pin the Fermi level later. Interstitial Cl (−) has 2 Th at 2.80 to 2.85 Å and 5 Cl at 3.13 to 3.39 Å, and 4 Cl atoms have moved 0.8 to 0.9 Å away from it.", "The Cl vacancy (−) is left out, since it doesn't hold that charge here, and gives electrons to the conduction band or to distant atoms. Whether a defect holds a charge was tested only in PBEsol or r²SCAN, so a state that is left out might be held with the Fermi level between r²SCAN's band edge and HSE06's. The n-type limit lies beyond r²SCAN's own band edge, so such a state could pin the Fermi level sooner. One of the runs for Cl on Th (5−) gave no usable energy, so a cheaper form may have been missed.", "A self-trapped electron in the perfect crystal, which isn't counted here, costs nothing with the Fermi level 0.61 eV below the conduction-band bottom, so by this method it pins the Fermi level there first.", "The remaining notes are on the crystal's structure and ground state.", "The crystal lies 14 meV per atom above another structure of this formula, one from the Materials Project in space group I4_1/a."]}, "run_times": {"this_property": ["Our DFT code, r²SCAN single point, 2 runs (10 atoms): 5 s (32 k-points) and 11 s (144 k-points) on 4 vCPUs (AMD EPYC).", "Our DFT code, r²SCAN single point with band energies, 3 runs (10 atoms, 32 k-points): from 6 s (bands at 17 k-points) to 11 s (bands at 18 k-points) on 4 vCPUs (AMD EPYC), summing to 25 s.", "Our DFT code, HSE06 single point with band energies, 2 runs (10 atoms, 3×3×3 k-mesh): 25 s (bands at 1 k-point) and 33 s (bands at 2 k-points) on 16 vCPUs (AMD EPYC).", "Our DFT code, r²SCAN single point with band energies (10 atoms, 4×4×4 k-mesh, bands at 4 k-points): 8 s on 4 vCPUs (AMD EPYC).", "Our DFT code, r²SCAN DFPT Γ-point phonons, permittivity and Born charges with their ground state (10 atoms, 32 k-points, further k-points of its own for the field's response): 18 s on 16 vCPUs (AMD EPYC).", "pydefect, finite-size charge corrections, 58 runs: 2 to 3 s each on 4 vCPUs, summing to 2.1 min.", "Its runs, timed or not, include those on the perfect crystal, and any on an element, but not those behind its hull of competing phases."]}}